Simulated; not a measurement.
{"formula": "ZnV2Cl6", "space_group": "C2/m", "property": "refractive index and optical absorption", "method": {"name": "r²SCAN+U+rVV10 by independent particles, moved to HSE06's gap, without excitons, local fields, phonons or spin–orbit coupling", "program": "dft", "known_error": "We have no test on magnets, and in our tests on 54 other crystals with direct gaps over 1.2 eV, it missed the refractive index measured below the gap by 3% on average."}, "notes": ["In a magnet one shift for all transitions is crude, and those within an ion's own shell, which colour many such crystals, are missing. Its magnetic order, with its orbitals, has less symmetry than the given structure, and so adds to any difference between polarisations. Domains, or warmth, would average that part out. Local fields would lower the index and the absorption most for light polarised perpendicular to its layers. In our tests on four layered semiconductors, that index less the one within the layers was 0.2 to 0.6 too high, so a large birefringence may be half the real one, and a small one many times too small or of the wrong sign.", "The onsets share the error of HSE06's gap. In our tests on 44 magnetic insulators of 3d metals, HSE06 missed the measured gap, mostly an edge of absorption, by 0.7 eV on average, and was usually too wide.", "The remaining notes are on the crystal's structure and ground state.", "In our tests on five chlorides and bromides, the gap in r²SCAN with a U was up to 1.5 eV too narrow.", "r²SCAN+U+rVV10 can choose the wrong magnetic order, or give one to a crystal that really has none."], "caution": "The crystal's structure or ground state is in some doubt; see the notes after the results.", "values": {"refractive_index_at_long_wavelengths": 1.89, "electronic_permittivity": 3.57, "refractive_index_at_589_nm": 1.92, "refractive_index_at_589_nm_by_polarisation": {"at 30° from a": 1.87, "at 9° from b": 1.95, "at 46° from c": 1.96}, "birefringence_at_long_wavelengths": 0.08, "birefringence_at_589_nm": 0.092, "abbe_number": 35, "onset_of_direct_absorption_at_1_per_μm_eV": 4.21, "onset_above_band_gap_eV": 0.29, "onset_of_direct_absorption_at_10_per_μm_eV": 5.35, "direct_absorption_at_589_nm_per_μm": 0, "efficiency_of_an_ideal_solar_cell_0.5_μm_thick_by_direct_absorption_percent": 0.0}, "structure": {"cell": {"a": 13.19, "b": 3.553, "c": 8.471, "beta": 104.47}, "sites": [["Zn", "2a", 0, 0, 0], ["V", "4i", 0.3335, 0, 0.6672], ["Cl", "4i", 0.0307, 0, 0.2986], ["Cl", "4i", 0.3025, 0, 0.3646], ["Cl", "4i", 0.3672, 0, 0.9693]], "relaxed_in": "r²SCAN+U+rVV10 (U = 1 eV on V)", "starting_structure": "a calculated one from the Alexandria database"}, "ground_state": {"method": "r²SCAN+U+rVV10", "program": "dft", "energy_above_hull_meV_per_atom": 4, "magnetic_order": "antiferromagnetic"}, "notes_on_the_results": {"notes": ["Every transition is moved up by 0.85 eV, which makes the least direct gap 4.00 eV, as in HSE06. The band gap in HSE06 is 3.92 eV, and without phonons nothing is absorbed between the two.", "The transition across r²SCAN+U+rVV10's least direct gap is weak: its Kane energy 2|p|²/m is 0.08 eV, as a mean over polarisations. The first transition at that point whose mean Kane energy is 1 eV or more lies 2.26 eV higher.", "Some polarisation reaches 1 per μm at 4.17 eV, and at 4.30 eV all of them do, a spread of 0.13 eV. The first polarisation lies at 50° from a and the last at 33° from a, 83° apart.", "Up to 11 eV, the mean ε₂, smoothed by 0.1 eV, has peaks of 0.73 at 4.7 eV, 0.97 at 5.5 eV, 5.1 at 8.2 eV and 5.1 at 9.6 eV.", "The remaining notes are on the crystal's structure and ground state.", "In its magnetic order, a distortion strains the crystal by up to 0.4% and shifts atoms by up to 0.02 Å, which is averaged out in the structure that is given."]}, "run_times": {"this_property": ["HSE06 single point with band energies (18 atoms, 18 k-points, bands at 9 k-points, spin-polarised): 36 s on 16 vCPUs (AMD EPYC).", "r²SCAN+U+rVV10 single point with independent-particle optics (18 atoms, 120 k-points, 60-point k-mesh for the optics, 173 bands, k·p interpolation between the k-points, spin-polarised): 3.0 min on 16 vCPUs (Intel Xeon).", "r²SCAN+U+rVV10 single point with independent-particle optics (18 atoms, 120 k-points, 1 k-point for the optics, 54 empty bands, spin-polarised): 1.9 min on 16 vCPUs (Intel Xeon).", "Together these used 89 vCPU-minutes."]}}